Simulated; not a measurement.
{"formula": "Al2Se3", "space_group": "Cc", "property": "Seebeck coefficient against doping and temperature", "of": {"carriers": "electrons"}, "method": {"name": "Boltzmann equation at a constant relaxation time, on HSE06's bands with spin–orbit coupling, as our own script fitted them to its levels and r²SCAN's", "program": "The DFT code and BoltzTraP2 26.3.1"}, "notes": ["BoltzTraP2 interpolated the bands from 372 k-points that symmetry leaves distinct, and misses further points near the edges by about 1 meV.", "Each mass is that of one parabolic band with as many electrons and the same conductivity or Seebeck coefficient.", "The values without an axis are for grains of all orientations side by side. In so low a symmetry the axes are the conductivity's principal ones, which are found anew at each doping and temperature.", "While one sign of carrier conducts, the coefficient depends on how the relaxation time changes with energy, and not on its length. The second set of values has scattering in proportion to the density of states, which in doped crystals missed measurements by more, nearly always falling short, and sometimes had the wrong sign.", "Doping only moves the Fermi level in the static crystal's bands, which is crude at 10²¹ per cm³. Phonon drag and polarons are left out, and whether the crystal can be so doped or so heated isn't calculated.", "The remaining notes are on the crystal's structure and ground state.", "The gap in r²SCAN is typically 20 to 30% too narrow, by our tests."], "caution": "Some of these results are doubtful; see the notes after them.", "structure": {"cell": {"a": 11.824, "b": 6.78, "c": 7.392, "beta": 121.09}, "sites": [["Al", "4a", 0, 0.0657, 0], ["Al", "4a", 0.1589, 0.4035, 0.4879], ["Se", "4a", 0.0292, 0.4139, 0.1035], ["Se", "4a", 0.2021, 0.0889, 0.6288], ["Se", "4a", 0.3628, 0.4112, 0.1152]], "relaxed_in": "r²SCAN", "starting_structure": "a measured one from the Crystallography Open Database"}, "values": {"net_doping_per_cm3": [1e+18, 1e+19, 1e+20, 1e+21], "seebeck_coefficient_microvolt_per_K": {"300 K": [-307, -132, -89, -44], "600 K": [-438, -258, -166, -80], "900 K": [-570, -380, -233, -112]}, "seebeck_coefficient_with_scattering_by_density_of_states_microvolt_per_K": {"300 K": [-256, -89, 39, -7], "600 K": [-346, -158, -8, 5], "900 K": [-423, -230, -61, 14]}, "seebeck_coefficient_by_axis_microvolt_per_K": {"best conducting": {"300 K": [-308, -133, -107, -44], "600 K": [-453, -274, -187, -77], "900 K": [-590, -400, -247, -105]}, "second": {"300 K": [-306, -130, -85, -40], "600 K": [-435, -254, -159, -78], "900 K": [-564, -374, -226, -115]}, "third": {"300 K": [-307, -132, -60, -49], "600 K": [-420, -236, -131, -91], "900 K": [-540, -350, -208, -130]}}, "conductivity_over_relaxation_time_1e18_per_ohm_m_s": {"300 K": [0.12, 1.1, 8.5, 55], "600 K": [0.1, 0.97, 7.6, 49], "900 K": [0.076, 0.74, 6.4, 43]}, "conductivity_over_relaxation_time_by_axis_1e18_per_ohm_m_s": {"best conducting": {"300 K": [0.15, 1.4, 12, 95], "600 K": [0.13, 1.3, 11, 83], "900 K": [0.11, 1.1, 9.6, 70]}, "second": {"300 K": [0.1, 0.99, 7.3, 42], "600 K": [0.088, 0.84, 6.4, 38], "900 K": [0.065, 0.63, 5.3, 34]}, "third": {"300 K": [0.1, 0.98, 6.3, 27], "600 K": [0.085, 0.8, 5.2, 26], "900 K": [0.056, 0.54, 4.2, 24]}}, "fermi_level_above_the_conduction_band_bottom_eV": {"300 K": [-0.02, 0.06, 0.24, 0.42], "600 K": [-0.12, 0.02, 0.19, 0.4], "900 K": [-0.26, -0.08, 0.12, 0.37]}, "conductivity_mass_in_electron_masses": {"300 K": [0.24, 0.25, 0.33, 0.51], "600 K": [0.28, 0.29, 0.37, 0.58], "900 K": [0.37, 0.38, 0.44, 0.66]}, "seebeck_mass_in_electron_masses": {"300 K": [0.23, 0.24, 0.68, 1.5], "600 K": [0.33, 0.36, 0.77, 1.4], "900 K": [0.6, 0.64, 0.91, 1.4]}, "highest_power_factor_over_relaxation_time_1e10_W_per_m_K2_s": {"300 K": 15, "600 K": 38, "900 K": 58}, "doping_at_that_power_factor_per_cm3": {"300 K": 4e+20, "600 K": 5e+20, "900 K": 6e+20}, "seebeck_coefficient_at_that_power_factor_microvolt_per_K": {"300 K": -75, "600 K": -117, "900 K": -140}, "with_a_coefficient_of_at_least_100_microvolt_per_K": {"highest_power_factor_over_relaxation_time_1e10_W_per_m_K2_s": {"300 K": 2.0}, "doping_at_that_power_factor_per_cm3": {"300 K": 1e+19}, "seebeck_coefficient_at_that_power_factor_microvolt_per_K": {"300 K": -127}}, "gap_of_these_bands_eV": 2.88}, "ground_state": {"method": "r²SCAN", "program": "dft", "energy_above_hull_meV_per_atom": 0, "magnetic_order": "none"}, "notes_on_the_results": {"notes": ["The bands are r²SCAN's, corrected by a fit to HSE06's own levels at 39 k-points. Near the edges the fit misses a point that is left out of it by about 2 meV, on average.", "The bands have a gap of 2.88 eV, against a gap of 2.51 eV in r²SCAN with spin–orbit coupling.", "Within 0.3 eV of their bottom, the conduction bands have minima at Γ (one valley) and at a point near k = (0.43, 0.51, −0.12) (4 valleys, 0.25 eV higher). Here k is in the reciprocal axes of the conventional cell. Valleys with a barrier of under 15 meV between them count as one.", "The highest power factor is sought among the dopings of 10¹⁷ to 10²¹ per cm³ that give the coefficient the carriers' own sign, and leave the Fermi level within 0.5 eV of the gap. At 300 K its coefficient is under 100 μV/K in size, so the carriers' own conduction of heat would leave a poor thermoelectric."], "on_the_method": {"known_error": "In our only tests with gaps over 1 eV in r²SCAN, on three oxides and TiCoSb, whose gaps reach 2.2 eV, it fell short of all 14 measured coefficients, typically by a third."}}, "run_times": {"this_property": ["r²SCAN+SOC single point with band energies, 7 runs (10 atoms, 36 k-points): from 12 s (bands at 8 k-points) to 55 s (bands at 108 k-points) on 16 vCPUs (AMD EPYC), summing to 3.9 min.", "Gaussian-process model of a hybrid's correction to the bands, 3 runs: 1 to 2 s each on 4 vCPUs (Intel Xeon), summing to 5 s.", "HSE06+SOC single point with band energies, 2 runs (10 atoms, 16 k-points, light settings): 4.1 min (bands at 14 k-points) and 4.8 min (bands at 18 k-points) on 16 vCPUs (AMD EPYC).", "BoltzTraP2, band interpolation and Boltzmann transport (10 atoms, 16 bands, 372 irreducible k-points): 6 s on 4 vCPUs (Intel Xeon).", "BoltzTraP2, band interpolation and search for valleys (10 atoms, 16 bands, 372 irreducible k-points): 3 s on 4 vCPUs (Intel Xeon).", "Together these used 3.4 vCPU-hours."]}}